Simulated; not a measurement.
{"formula": "ZrSnS4", "space_group": "Pmn2_1", "property": "Bader charges", "method": {"name": "r²SCAN+rVV10, with Bader's analysis of the density", "program": "our DFT code", "known_error": "In our tests on over 100 crystals, our DFT code's and VASP's mean charges of an element differed by 0.01 e in the median, and by about 0.3 e at most, in perchlorates, where our DFT code's match a calculation with all the electrons."}, "notes": ["Sites are numbered by element in the order of the structure's list, and are given only where an element's atoms differ by 0.05 e or more.", "A Bader charge is not an oxidation state: in a salt it's usually smaller, and in an alloy it also counts how the atoms share the space.", "Our own script averages the atoms' charges, and gives any maximum of the density on a bond between two like atoms of a non-metal or metalloid to those atoms.", "The values leave out spin–orbit coupling."], "caution": "The crystal's structure or ground state is in some doubt; see the notes after the results.", "values": {"mean_charges_e": {"Zr": 2.22, "Sn": 1.7, "S": -0.98}, "charges_of_unlike_sites_e": {"S1": -1.05, "S2": -0.91, "S3": -0.92, "S4": -1.04}, "mean_basin_volumes_Å3": {"Zr": 12.3, "Sn": 14.4, "S": 28.2}}, "structure": {"cell": {"a": 3.658, "b": 6.422, "c": 11.894}, "sites": [["Zr", "2a", 0, 0.0825, 0], ["Sn", "2a", 0, 0.4186, 0.4997], ["S", "2a", 0, 0.0803, 0.622], ["S", "2a", 0, 0.4213, 0.1222], ["S", "2a", 0, 0.7425, 0.8774], ["S", "2a", 0, 0.7559, 0.3775]], "relaxed_in": "r²SCAN+rVV10", "starting_structure": "a calculated one from the Open Quantum Materials Database"}, "ground_state": {"method": "r²SCAN+rVV10", "program": "our DFT code", "energy_above_hull_meV_per_atom": 68, "magnetic_order": "none"}, "notes_on_the_results": {"notes": ["The remaining notes are on the crystal's structure and ground state.", "In r²SCAN+rVV10, a gap as narrow as this crystal's is often half the real one, or less."]}, "run_times": {"this_property": ["Our DFT code, r²SCAN+rVV10 single point with Bader charges (12 atoms, 150 k-points): 58 s on 4 vCPUs (Intel Xeon)."]}}